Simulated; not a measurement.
{"formula": "MnSe", "space_group": "Amm2", "property": "altermagnetism and spin splitting", "method": {"name": "r²SCAN", "program": "dft", "known_error": "Its classing of a given order agreed with a second analysis for all 137 antiferromagnets in our tests, so it is as sure as the calculated order and structure."}, "notes": ["The remaining notes are on the crystal's structure and ground state.", "The competing phase MnSe in space group F-43m has its ions in tetrahedra, and isn't the usual form, which is rock salt.", "r²SCAN can choose the wrong magnetic order, or give one to a crystal that really has none."], "caution": "The crystal's structure or ground state is in some doubt; see the notes after the results.", "values": {"is_altermagnet": false, "largest_spin_moment_within_a_sphere_μB": 4.25}, "structure": {"cell": {"a": 3.775, "b": 11.576, "c": 6.54}, "sites": [["Mn", "2a", 0, 0, 0], ["Mn", "4e", 0.5, 0.2047, 0.0919], ["Se", "2b", 0.5, 0, 0.2523], ["Se", "4d", 0, 0.1849, 0.8098]], "relaxed_in": "r²SCAN", "starting_structure": "a calculated one from the Alexandria database"}, "ground_state": {"method": "r²SCAN", "program": "dft", "energy_above_hull_meV_per_atom": 114, "magnetic_order": "antiferromagnetic"}, "notes_on_the_results": {"notes": ["In the calculated order, spins are opposed in all of the Mn1–Mn2 pairs at 3.09 Å and in all of the Mn2–Mn2 pairs at 3.43 Å. An element's sites are numbered as they come in the structure. The real crystal's pattern can be another.", "It isn't an altermagnet, since a translation takes one spin's atoms to the other's, which makes the two spins' bands the same at every k-point. None of the orders that were searched is one.", "The remaining notes are on the crystal's structure and ground state.", "The crystal lies 114 meV per atom above another structure of this formula, a measured one (COD 1010117) in space group F-43m.", "Another structure of this formula, a measured one (COD 1541251) in space group Fm-3m, lies 74 meV per atom below the crystal.", "Without a U, the gap in r²SCAN of a compound with moments on an open d shell can be several times too narrow."]}}